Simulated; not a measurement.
{"material": "amorphous SiO₂/largely crystalline HfO₂ with an oxide layer of 75% Sr and 25% Y", "family": "dipole layers between amorphous silica and largely crystalline hafnia", "design": {"dopant": "Y", "codopant": "Sr", "share": 75}, "added_cations_1e14_per_cm2": {"Sr": 5.44, "Y": 1.81}, "method": "Learned potentials made this structure. NEP89 quenched the two films, and PET-MAD relaxed them, and then, with every mass set to 25 u, melted the middle of the stack at 5000 K, held it at 3200 K for 4.5 ps, cooled it to 1400 K in 9 ps and then to 100 K, and relaxed it. r²SCAN at 500 eV (PAW, Γ point, dipole correction) then relaxed it for up to 12 steps, towards 0.12 eV/Å. Atoms tagged 0 stayed where the potentials put them, and those tagged 2 moved as one body. The undoped stacks' and crystalline oxides' values were calculated beforehand in the DFT code, with the same PAW files. A threshold shift is the vacuum step of a blank, which is the same stack with a layer of HfO₂, less this stack's.", "check_against_measurements": "This method missed its check: for six elements, differences between mean shifts were 0.32 V off, where 0.25 was allowed and predicting no change gives 0.44. That supports a large change's direction, and not its size. The other quantities are unchecked. Measured with Sr alone, in other stacks: the most negative of five caps of unknown dose (Kirsch et al., Applied Physics Letters, 2008), whose shifts were 0.25 to 0.6 V in size (Sivasubramani et al., VLSI Symposium 2007). Measured with Y alone, in other stacks: −0.14 V for 0.1 nm of its oxide, and −0.22 V for 0.7 nm (Zheng et al., IEEE Transactions on Electron Devices, 2022).", "limits": "There is no silicon channel, gate metal or fixed charge, and the layer was put at the interface by hand. The potentials have no explicit long-range electrostatics. PET-MAD's energies favour large dipoles more than r²SCAN's do, so it probably exaggerates differences between layers. The slab's free faces can set its gap. The melt's height is fixed by an assumed volume for each oxide, which the added thickness mostly repeats.", "note": "This is one small glass. Its step scatters from glass to glass by 0.6 to 1.2 V, depending on the layer, so only the mean of many is a prediction. A state's shares are as the DFT code divides it among the atoms, and another division would give other shares.", "zero_of_the_shifts": "The blank only adds HfO₂ to HfO₂, which should shift nothing, yet its vacuum step lies 0.26 ± 0.05 V from that of the stack with no layer, for an unknown cause. So the zero of these shifts is unsure by about that much, and those from the blank were mostly more negative than the measured ones.", "threshold_shift_of_all_cells_V": {"mean": -1.021, "standard_error": 0.069, "cells": 126, "mean_from_the_stack_with_no_layer": -0.76}, "r2SCAN": {"vacuum_step_hafnia_less_silica_eV": -0.942, "slab_gap_eV": 3.994, "highest_filled_state_shares": {"O": 0.95, "Si": 0.01, "Hf": 0.02, "Sr": 0.01, "Y": 0.01}, "lowest_empty_state_shares": {"O": 0.39, "Si": 0.0, "Hf": 0.61, "Sr": 0.0, "Y": 0.0}, "threshold_shift_V": -0.427, "largest_force_left_eV_per_angstrom": 0.07, "dopants": {"Sr": {"effective_coordination_number": 5.7, "oxygen_bond_angstrom": 2.559, "share_of_its_oxygens_on_Si": 0.6, "share_of_its_oxygens_on_Hf": 0.5}, "Y": {"effective_coordination_number": 5.93, "oxygen_bond_angstrom": 2.325, "share_of_its_oxygens_on_Si": 0.55, "share_of_its_oxygens_on_Hf": 0.45}}, "Si_O_Si_bridges": 41, "oxygens_on_one_Si": 14, "O_O_bonds": 0}, "structure_from_the_learned_potentials": {"cell_angstrom": [10.5, 10.5, 29.0], "elements": "O O Si O O O O Si Si O O Si O O O Si O O Si Si Si O O Si O O O Si O O Si Si O O O O O Si Si O O O Si Si O O Si O O Si O O O O O O O O O Si O Si Si O O O O Si Si O O Si Hf O O O Hf Hf O O O Hf O Hf O Hf Hf O O Hf Hf O O O O Hf O O O O Hf Hf O Hf Hf O O O O O O O O O Hf Hf Hf Hf O O O O O Hf O O Hf O O O O Hf O O O Hf Hf O O O Hf O O O O O Sr O O O O O O Sr Y Sr Sr Sr Y O Sr", "tags": "10001011101011000110110111110011001110110101000100010101111001010000100011221212111121222222212221121212211211221112122212211111111212221122122111111111111111111", "positions_angstrom": [[8.546, 1.252, 11.258], [0.514, 7.755, 8.155], [7.578, 5.099, 6.193], [5.448, 2.96, 7.547], [0.194, 10.2, 10.983], [6.96, 9.418, 5.976], [8.137, 6.957, 11.612], [7.068, 1.757, 11.767], [3.485, 0.052, 9.474], [1.35, 4.02, 5.609], [1.888, 0.103, 13.152], [0.034, 3.964, 6.593], [0.454, 2.299, 10.719], [2.892, 0.32, 10.938], [3.249, 5.728, 5.839], [6.077, 6.374, 8.447], [7.47, 6.648, 5.619], [9.734, 5.939, 9.774], [9.964, 1.139, 10.37], [3.808, 7.034, 6.603], [4.957, 3.762, 11.413], [9.378, 4.812, 12.375], [5.039, 7.69, 5.774], [8.606, 4.752, 13.861], [3.633, 4.524, 14.401], [6.072, 0.747, 10.903], [4.764, 9.563, 9.552], [3.738, 5.728, 13.359], [6.71, 7.757, 7.88], [0.316, 5.029, 7.785], [6.265, 10.148, 9.716], [1.684, 10.017, 11.699], [4.504, 6.445, 7.977], [2.979, 3.756, 7.68], [6.728, 1.444, 13.315], [4.097, 2.695, 12.24], [0.116, 7.079, 11.9], [4.164, 3.02, 8.504], [9.447, 6.072, 11.351], [1.474, 0.433, 15.833], [4.05, 3.232, 5.356], [1.766, 6.312, 9.909], [5.555, 2.891, 5.941], [0.189, 10.15, 15.291], [9.461, 0.794, 8.787], [3.743, 1.508, 8.913], [9.966, 0.881, 7.258], [7.232, 8.97, 10.27], [0.534, 10.145, 6.945], [2.902, 4.169, 6.089], [2.411, 9.718, 8.684], [6.128, 6.526, 10.058], [6.595, 4.036, 5.429], [4.804, 5.222, 12.161], [0.008, 2.388, 6.981], [7.05, 5.081, 13.755], [6.108, 8.157, 12.477], [2.344, 5.912, 12.477], [2.189, 8.46, 11.519], [0.559, 6.25, 8.796], [9.084, 4.483, 6.027], [6.731, 7.618, 11.114], [1.488, 8.949, 7.599], [4.509, 3.869, 9.838], [8.576, 0.774, 6.447], [6.12, 1.372, 5.766], [6.996, 5.216, 7.728], [7.029, 0.372, 6.702], [1.682, 6.938, 11.434], [2.605, 8.134, 6.713], [6.599, 0.377, 8.326], [6.583, 7.89, 6.256], [2.604, 2.005, 16.356], [2.696, 8.958, 20.017], [6.452, 5.447, 23.636], [1.533, 0.199, 21.83], [4.065, 3.443, 19.518], [2.644, 8.946, 22.112], [5.731, 6.837, 18.774], [9.31, 3.697, 21.631], [3.051, 3.679, 17.781], [10.082, 4.073, 16.162], [5.812, 8.676, 16.287], [9.464, 3.887, 19.471], [4.01, 1.949, 23.6], [9.731, 7.632, 16.183], [0.058, 0.195, 23.217], [4.063, 0.199, 21.636], [9.259, 1.948, 23.591], [2.647, 1.948, 22.12], [7.894, 5.446, 22.108], [9.257, 5.451, 23.587], [6.454, 8.942, 23.636], [2.736, 1.965, 20.049], [1.201, 1.947, 23.644], [5.309, 0.193, 23.221], [4.061, 3.696, 21.636], [7.348, 0.148, 17.951], [0.683, 8.55, 15.077], [6.78, 3.694, 21.829], [1.717, 5.273, 18.22], [5.308, 7.193, 23.214], [8.113, 7.109, 17.645], [5.308, 3.694, 23.222], [7.896, 1.945, 22.113], [8.417, 4.002, 17.653], [3.11, 5.368, 19.932], [1.531, 3.696, 21.83], [5.044, 9.182, 19.154], [2.854, 6.953, 17.866], [9.308, 7.195, 21.625], [6.78, 0.195, 21.826], [8.129, 5.429, 19.889], [0.457, 5.851, 16.771], [6.652, 8.739, 18.084], [0.056, 3.696, 23.219], [3.932, 7.366, 19.479], [2.644, 5.448, 22.114], [1.2, 5.449, 23.638], [9.312, 0.2, 21.629], [5.88, 3.961, 18.845], [4.058, 7.194, 21.63], [6.453, 1.943, 23.64], [3.71, 0.2, 19.468], [0.259, 5.563, 19.63], [0.387, 3.458, 18.099], [6.841, 2.086, 18.307], [3.994, 1.813, 15.058], [3.184, 0.508, 17.647], [10.447, 8.089, 18.232], [6.502, 2.355, 16.417], [0.055, 7.196, 23.211], [8.101, 8.744, 19.876], [1.527, 7.197, 21.819], [4.011, 8.944, 23.586], [7.894, 8.945, 22.106], [6.828, 5.412, 17.842], [8.276, 8.201, 14.874], [6.778, 7.196, 21.819], [1.202, 8.943, 23.636], [9.318, 7.151, 19.481], [9.26, 8.947, 23.581], [4.009, 5.449, 23.592], [5.204, 1.639, 19.364], [9.36, 5.74, 14.968], [9.781, 0.28, 14.139], [9.036, 9.141, 12.638], [8.381, 2.146, 19.743], [8.936, 3.342, 14.603], [6.009, 5.405, 16.118], [1.164, 3.167, 15.449], [4.114, 7.111, 14.122], [9.644, 9.88, 16.553], [3.058, 8.584, 16.006], [5.562, 3.496, 14.768], [7.646, 0.372, 15.391], [9.738, 10.465, 18.96], [4.414, 0.418, 12.978], [6.331, 7.146, 14.612], [6.559, 3.266, 11.398], [1.58, 2.757, 12.884]]}, "structure_after_r2SCAN": {"cell_angstrom": [10.5, 10.5, 29.0], "elements": "O O Si O O O O Si Si O O Si O O O Si O O Si Si Si O O Si O O O Si O O Si Si O O O O O Si Si O O O Si Si O O Si O O Si O O O O O O O O O Si O Si Si O O O O Si Si O O Si Hf O O O Hf Hf O O O Hf O Hf O Hf Hf O O Hf Hf O O O O Hf O O O O Hf Hf O Hf Hf O O O O O O O O O Hf Hf Hf Hf O O O O O Hf O O Hf O O O O Hf O O O Hf Hf O O O Hf O O O O O Sr O O O O O O Sr Y Sr Sr Sr Y O Sr", "tags": "10001011101011000110110111110011001110110101000100010101111001010000100011221212111121222222212221121212211211221112122212211111111212221122122111111111111111111", "positions_angstrom": [[8.606, 1.174, 11.261], [0.514, 7.755, 8.155], [7.578, 5.099, 6.193], [5.448, 2.96, 7.547], [0.241, 10.157, 10.945], [6.96, 9.418, 5.976], [8.11, 6.874, 11.595], [7.118, 1.684, 11.719], [3.496, 0.044, 9.467], [1.35, 4.02, 5.609], [1.9, 0.021, 13.17], [0.034, 3.964, 6.593], [0.528, 2.25, 10.664], [2.92, 0.269, 10.949], [3.249, 5.728, 5.839], [6.077, 6.374, 8.447], [7.47, 6.648, 5.619], [9.702, 5.986, 9.714], [10.01, 1.109, 10.356], [3.808, 7.034, 6.603], [5.093, 3.686, 11.366], [9.37, 4.641, 12.153], [5.039, 7.69, 5.774], [8.654, 4.379, 13.633], [3.585, 4.332, 14.248], [6.121, 0.664, 10.88], [4.769, 9.54, 9.52], [3.765, 5.578, 13.278], [6.71, 7.757, 7.88], [0.316, 5.029, 7.785], [6.284, 10.092, 9.683], [1.702, 9.966, 11.708], [4.504, 6.445, 7.977], [2.979, 3.756, 7.68], [6.722, 1.377, 13.252], [4.33, 2.578, 12.238], [0.114, 6.961, 11.892], [4.164, 3.02, 8.504], [9.424, 5.999, 11.294], [0.867, 0.338, 16.378], [4.05, 3.232, 5.356], [1.768, 6.275, 9.89], [5.555, 2.891, 5.941], [-0.012, 9.84, 15.458], [9.461, 0.794, 8.787], [3.743, 1.508, 8.913], [9.966, 0.881, 7.258], [7.266, 8.911, 10.209], [0.534, 10.145, 6.945], [2.902, 4.169, 6.089], [2.411, 9.718, 8.684], [6.106, 6.502, 10.05], [6.595, 4.036, 5.429], [4.884, 5.137, 12.114], [0.008, 2.388, 6.981], [7.094, 4.677, 13.597], [6.1, 8.165, 12.418], [2.383, 5.82, 12.402], [2.178, 8.397, 11.527], [0.559, 6.25, 8.796], [9.084, 4.483, 6.027], [6.74, 7.592, 11.079], [1.488, 8.949, 7.599], [4.523, 3.847, 9.839], [8.576, 0.774, 6.447], [6.12, 1.372, 5.766], [6.996, 5.216, 7.728], [7.029, 0.372, 6.702], [1.683, 6.871, 11.42], [2.605, 8.134, 6.713], [6.599, 0.377, 8.326], [6.583, 7.89, 6.256], [2.513, 1.644, 16.279], [2.924, 8.534, 19.693], [6.672, 5.02, 23.309], [1.753, -0.228, 21.503], [4.216, 3.042, 19.222], [2.864, 8.519, 21.784], [6.009, 6.489, 18.53], [9.53, 3.271, 21.304], [3.195, 3.27, 17.47], [10.178, 3.642, 15.88], [6.139, 8.358, 16.022], [9.668, 3.459, 19.176], [4.23, 1.522, 23.273], [9.837, 7.153, 15.878], [0.278, -0.231, 22.89], [4.283, -0.227, 21.309], [9.478, 1.522, 23.264], [2.867, 1.522, 21.793], [8.114, 5.02, 21.781], [9.477, 5.025, 23.26], [6.674, 8.515, 23.309], [2.889, 1.526, 19.702], [1.421, 1.52, 23.317], [5.529, -0.234, 22.894], [4.28, 3.269, 21.309], [7.418, -0.142, 17.752], [0.786, 8.412, 15.1], [6.999, 3.268, 21.502], [1.902, 4.907, 17.899], [5.527, 6.767, 22.887], [8.371, 6.659, 17.362], [5.528, 3.268, 22.894], [8.116, 1.519, 21.786], [8.557, 3.531, 17.38], [3.29, 4.961, 19.615], [1.75, 3.27, 21.503], [5.254, 8.79, 18.798], [3.113, 6.517, 17.556], [9.528, 6.769, 21.298], [7.0, -0.232, 21.499], [8.349, 5.001, 19.578], [0.613, 5.429, 16.454], [6.959, 8.391, 17.839], [0.275, 3.27, 22.892], [4.177, 6.963, 19.171], [2.864, 5.022, 21.787], [1.42, 5.022, 23.311], [9.532, -0.226, 21.302], [6.021, 3.626, 18.616], [4.278, 6.767, 21.303], [6.673, 1.516, 23.313], [3.907, -0.222, 19.108], [0.472, 5.122, 19.327], [0.578, 3.033, 17.779], [7.003, 1.769, 18.058], [3.873, 1.499, 14.922], [3.3, -0.037, 17.27], [10.762, 7.664, 18.006], [6.524, 2.03, 16.193], [0.275, 6.769, 22.884], [8.348, 8.345, 19.553], [1.747, 6.77, 21.492], [4.23, 8.518, 23.259], [8.114, 8.519, 21.779], [7.009, 5.031, 17.591], [8.476, 7.688, 14.468], [6.998, 6.769, 21.492], [1.422, 8.517, 23.309], [9.58, 6.735, 19.174], [9.479, 8.52, 23.254], [4.228, 5.022, 23.264], [5.335, 1.271, 19.04], [9.426, 5.312, 14.767], [9.68, -0.002, 14.256], [9.103, 9.056, 12.531], [8.569, 1.745, 19.489], [9.098, 2.961, 14.266], [6.09, 5.088, 15.922], [1.274, 2.799, 15.153], [4.195, 6.926, 14.045], [9.326, 9.191, 16.47], [3.158, 8.259, 15.88], [5.496, 3.184, 14.614], [7.452, -0.02, 15.227], [10.012, 10.102, 18.69], [4.49, 0.177, 12.901], [6.46, 6.808, 14.396], [6.678, 3.186, 11.242], [1.838, 2.687, 12.779]]}, "run_times": ["melt and quench of 2 cells with the learned potential PET-MAD, 64 runs (161 atoms): 2,506 to 7,075 s each on 4 vCPUs (AMD EPYC, Intel Xeon).", "r²SCAN relaxation, 128 runs (161 atoms): 135 to 1,122 s each on 16 vCPUs (AMD EPYC, Intel Xeon).", "HSE06 single point, 4 runs (161 atoms): 545 to 1,214 s each on 16 vCPUs (AMD EPYC, Intel Xeon)."]}